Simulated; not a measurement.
{"series": "The ions of IrX2, in the gas", "what_changes": "the ligand X", "about": "These values are gathered from the members' own records, and the series may have further members that aren't given here. A pair of members is compared in the methods that have both. The methods disagree on it if two put it in opposite orders, each by more than any stated margin, and it's otherwise too close to tell if one is within that margin. Signs are counted likewise. A percentage is null where the mean size is within the margin. Agreement between methods doesn't show that they're right.", "quantities": [{"quantity": "the vertical ionisation energy, in eV", "methods_and_checks": ["Single points in PySCF, in a triple-zeta basis with diffuse functions (quadruple zeta for CCSD(T)), on ωB97X-D3(BJ) structures, with a shared spin–orbit shift and, unless the value is vertical, zero-point energy. A member may never have been made. The check that follows covers only the members that are marked as within it. On 24 measured vertical ionisation energies of transition metals' compounds (d⁰ and d¹⁰ halides and oxides, metallocenes and two carbonyls), ωB97M-V is off by a mean of 0.22 eV (2.3%), which passes the limit of 5% that was set beforehand, as do its trends."], "members": [{"member": "IrCp2 (X = Cp)", "ωB97M-V": 4.52, "PBE0-D3(BJ)": 4.52, "r²SCAN-D4": 4.54, "B2GP-PLYP-D3(BJ)": 4.37}, {"member": "Ir(MeCp)2 (X = MeCp, methylcyclopentadienyl)", "ωB97M-V": 4.4, "PBE0-D3(BJ)": 4.39, "r²SCAN-D4": 4.41, "B2GP-PLYP-D3(BJ)": 4.26}, {"member": "Ir(EtCp)2 (X = EtCp, ethylcyclopentadienyl)", "ωB97M-V": 4.52, "PBE0-D3(BJ)": 4.49, "r²SCAN-D4": 4.51, "B2GP-PLYP-D3(BJ)": 4.35}, {"member": "Ir(allyl)2 (X = allyl, allyl)", "note": "In ωB97M-V, Ir(allyl)2⁺ at the neutral's structure is a mixture of spins (⟨S²⟩ is 0.37, against 0.00 for a pure singlet), and no energy is corrected for that.", "ωB97M-V": 7.44, "PBE0-D3(BJ)": 7.37, "r²SCAN-D4": 7.29, "B2GP-PLYP-D3(BJ)": 7.47, "CCSD(T)": 7.35}, {"member": "IrH2 (X = H)", "ωB97M-V": 8.82, "PBE0-D3(BJ)": 8.82, "r²SCAN-D4": 8.84, "B2GP-PLYP-D3(BJ)": 8.87, "CCSD(T)": 8.83}, {"member": "IrMe2 (X = Me)", "ωB97M-V": 7.96, "PBE0-D3(BJ)": 7.88, "r²SCAN-D4": 7.85, "B2GP-PLYP-D3(BJ)": 7.99, "CCSD(T)": 8.02}, {"member": "IrF2 (X = F)", "ωB97M-V": 10.76, "PBE0-D3(BJ)": 10.53, "r²SCAN-D4": 10.16, "B2GP-PLYP-D3(BJ)": 10.62, "CCSD(T)": 10.57}, {"member": "IrCl2 (X = Cl)", "ωB97M-V": 10.1, "PBE0-D3(BJ)": 9.8, "r²SCAN-D4": 9.73, "B2GP-PLYP-D3(BJ)": 9.91, "CCSD(T)": 10.0}, {"member": "IrBr2 (X = Br)", "ωB97M-V": 9.79, "PBE0-D3(BJ)": 9.44, "r²SCAN-D4": 9.38, "B2GP-PLYP-D3(BJ)": 9.51, "CCSD(T)": 9.65}, {"member": "IrI2 (X = I)", "ωB97M-V": 9.23, "PBE0-D3(BJ)": 8.85, "r²SCAN-D4": 8.79, "B2GP-PLYP-D3(BJ)": 8.83, "CCSD(T)": 9.03}, {"member": "Ir(NH2)2 (X = NH2, amido)", "ωB97M-V": 8.19, "PBE0-D3(BJ)": 8.01, "r²SCAN-D4": 7.96, "B2GP-PLYP-D3(BJ)": 8.1, "CCSD(T)": 8.07}, {"member": "Ir(NMe2)2 (X = NMe2, dimethylamido)", "note": "In ωB97M-V, Ir(NMe2)2⁺ at the neutral's structure is a mixture of spins (⟨S²⟩ is 2.27, against 2.00 for a pure triplet), and no energy is corrected for that.", "ωB97M-V": 7.37, "PBE0-D3(BJ)": 7.15, "r²SCAN-D4": 7.12, "B2GP-PLYP-D3(BJ)": 7.63, "CCSD(T)": 7.48}, {"member": "Ir(OH)2 (X = OH, hydroxo)", "note": "In the reference determinant of B2GP-PLYP-D3(BJ), Ir(OH)2⁺ at the neutral's structure is a mixture of spins (⟨S²⟩ is 2.16, against 2.00 for a pure triplet), which makes B2GP-PLYP-D3(BJ) less sure. The quartet of Ir(OH)2 lies too close to its doublet to be sure of its spin. Its own record has more doubts.", "ωB97M-V": 9.07, "PBE0-D3(BJ)": 9.01, "r²SCAN-D4": 9.03, "B2GP-PLYP-D3(BJ)": 9.03, "CCSD(T)": 9.07}, {"member": "Ir(OMe)2 (X = OMe, methoxo)", "note": "The quartet of Ir(OMe)2 lies too close to its doublet to be sure of its spin.", "ωB97M-V": 8.14, "PBE0-D3(BJ)": 8.0, "r²SCAN-D4": 7.93, "B2GP-PLYP-D3(BJ)": 8.04, "CCSD(T)": 8.2}, {"member": "Ir(O2CH)2 (X = O2CH, formato)", "ωB97M-V": 8.81, "PBE0-D3(BJ)": 8.65, "r²SCAN-D4": 8.56, "B2GP-PLYP-D3(BJ)": 8.83, "CCSD(T)": 8.85}, {"member": "Ir(OAc)2 (X = OAc, acetato)", "note": "In B2GP-PLYP-D3(BJ), Ir(OAc)2⁺ at the neutral's structure slid away from the electronic state that it started in.", "ωB97M-V": 8.19, "PBE0-D3(BJ)": 8.02, "r²SCAN-D4": 7.91, "B2GP-PLYP-D3(BJ)": 8.22}, {"member": "Ir(acac)2 (X = acac, acetylacetonato)", "note": "In r²SCAN-D4, Ir(acac)2⁺ at the neutral's structure slid away from the electronic state that it started in.", "ωB97M-V": 6.98, "PBE0-D3(BJ)": 6.93, "r²SCAN-D4": 6.76, "B2GP-PLYP-D3(BJ)": 7.09}, {"member": "Ir(Me-amd)2 (X = Me-amd, N,N'-dimethylacetamidinato)", "ωB97M-V": 6.11, "PBE0-D3(BJ)": 6.01, "r²SCAN-D4": 5.94, "B2GP-PLYP-D3(BJ)": 6.13}, {"member": "Ir(dmae)2 (X = dmae, 2-dimethylaminoethoxo)", "note": "In ωB97M-V, Ir(dmae)2⁺ at the neutral's structure is a mixture of spins (⟨S²⟩ is 0.33, against 0.00 for a pure singlet), and no energy is corrected for that.", "ωB97M-V": 6.07, "PBE0-D3(BJ)": 5.9, "r²SCAN-D4": 5.71, "B2GP-PLYP-D3(BJ)": 6.03}], "agreement": {"margin": 0.05, "all methods": {"on_each_member's_sign": {"agree": 19, "disagree": 0}, "on_each_pair's_order": {"agree": 159, "disagree": 3, "too_close_to_tell": 9}}, "PBE0-D3(BJ) against ωB97M-V": {"on_each_member's_sign": {"agree": 19, "disagree": 0}, "on_each_pair's_order": {"agree": 163, "disagree": 1, "too_close_to_tell": 7}, "mean_difference": -0.142, "mean_absolute_difference_as_percent_of_the_mean_size": 1.8, "mean_absolute_difference_in_changes_between_members_as_percent_of_their_mean_size": 6.1}, "r²SCAN-D4 against ωB97M-V": {"on_each_member's_sign": {"agree": 19, "disagree": 0}, "on_each_pair's_order": {"agree": 163, "disagree": 1, "too_close_to_tell": 7}, "mean_difference": -0.213, "mean_absolute_difference_as_percent_of_the_mean_size": 2.8, "mean_absolute_difference_in_changes_between_members_as_percent_of_their_mean_size": 9.2}, "B2GP-PLYP-D3(BJ) against ωB97M-V": {"on_each_member's_sign": {"agree": 19, "disagree": 0}, "on_each_pair's_order": {"agree": 160, "disagree": 2, "too_close_to_tell": 9}, "mean_difference": -0.0626, "mean_absolute_difference_as_percent_of_the_mean_size": 1.6, "mean_absolute_difference_in_changes_between_members_as_percent_of_their_mean_size": 7.7}, "CCSD(T) against ωB97M-V": {"on_each_member's_sign": {"agree": 12, "disagree": 0}, "on_each_pair's_order": {"agree": 61, "disagree": 1, "too_close_to_tell": 4}, "mean_difference": -0.0467, "mean_absolute_difference_as_percent_of_the_mean_size": 1.1, "mean_absolute_difference_in_changes_between_members_as_percent_of_their_mean_size": 10.1}}}, {"quantity": "the adiabatic ionisation energy, in eV", "methods_and_checks": ["Single points in PySCF, in a triple-zeta basis with diffuse functions (quadruple zeta for CCSD(T)), on ωB97X-D3(BJ) structures, with a shared spin–orbit shift and, unless the value is vertical, zero-point energy. A member may never have been made. Each ion has the lowest form that any start reached. Other isomers weren't searched for, and may lie lower. The check that follows covers only the members that are marked as within it. On 23 measured adiabatic ionisation energies of transition metals' compounds (small oxides, carbonyls, Cp compounds and three monofluorides), ωB97M-V is off by a mean of 0.22 eV (2.9%), which passes the limit of 5% that was set beforehand, as do its trends."], "members": [{"member": "IrCp2 (X = Cp)", "ωB97M-V": 4.05, "PBE0-D3(BJ)": 4.01, "r²SCAN-D4": 4.1, "B2GP-PLYP-D3(BJ)": 3.93}, {"member": "Ir(MeCp)2 (X = MeCp, methylcyclopentadienyl)", "ωB97M-V": 3.84, "PBE0-D3(BJ)": 3.8, "r²SCAN-D4": 3.91, "B2GP-PLYP-D3(BJ)": 3.74}, {"member": "Ir(EtCp)2 (X = EtCp, ethylcyclopentadienyl)", "ωB97M-V": 3.79, "PBE0-D3(BJ)": 3.73, "r²SCAN-D4": 3.85, "B2GP-PLYP-D3(BJ)": 3.67}, {"member": "Ir(allyl)2 (X = allyl, allyl)", "ωB97M-V": 6.71, "PBE0-D3(BJ)": 6.69, "r²SCAN-D4": 6.74, "B2GP-PLYP-D3(BJ)": 6.58, "CCSD(T)": 6.68}, {"member": "IrH2 (X = H)", "ωB97M-V": 8.74, "PBE0-D3(BJ)": 8.77, "r²SCAN-D4": 8.8, "B2GP-PLYP-D3(BJ)": 8.8, "CCSD(T)": 8.78}, {"member": "IrMe2 (X = Me)", "ωB97M-V": 7.9, "PBE0-D3(BJ)": 7.82, "r²SCAN-D4": 7.8, "B2GP-PLYP-D3(BJ)": 7.92, "CCSD(T)": 7.94}, {"member": "IrF2 (X = F)", "ωB97M-V": 10.7, "PBE0-D3(BJ)": 10.46, "r²SCAN-D4": 10.11, "B2GP-PLYP-D3(BJ)": 10.56, "CCSD(T)": 10.53}, {"member": "IrCl2 (X = Cl)", "ωB97M-V": 10.08, "PBE0-D3(BJ)": 9.77, "r²SCAN-D4": 9.72, "B2GP-PLYP-D3(BJ)": 9.89, "CCSD(T)": 9.98}, {"member": "IrBr2 (X = Br)", "note": "The triplet of IrBr2⁺ lies too close to its quintet to be sure of its spin.", "ωB97M-V": 9.76, "PBE0-D3(BJ)": 9.44, "r²SCAN-D4": 9.38, "B2GP-PLYP-D3(BJ)": 9.51, "CCSD(T)": 9.66}, {"member": "IrI2 (X = I)", "note": "The methods disagree on the spin of IrI2⁺: the quintet is lower in PBE0-D3(BJ) and r²SCAN-D4, by up to 0.10 eV. The relaxed IrI2⁺ is taken as the triplet in every method.", "ωB97M-V": 9.14, "PBE0-D3(BJ)": 8.96, "r²SCAN-D4": 8.92, "B2GP-PLYP-D3(BJ)": 8.77, "CCSD(T)": 8.94}, {"member": "Ir(NH2)2 (X = NH2, amido)", "note": "The singlet of Ir(NH2)2⁺ lies too close to its triplet to be sure of its spin.", "ωB97M-V": 8.03, "PBE0-D3(BJ)": 7.9, "r²SCAN-D4": 7.87, "B2GP-PLYP-D3(BJ)": 7.98, "CCSD(T)": 8.09}, {"member": "Ir(NMe2)2 (X = NMe2, dimethylamido)", "note": "The singlet of Ir(NMe2)2⁺ lies too close to its triplet to be sure of its spin.", "ωB97M-V": 7.13, "PBE0-D3(BJ)": 6.97, "r²SCAN-D4": 6.93, "B2GP-PLYP-D3(BJ)": 7.15, "CCSD(T)": 7.22}, {"member": "Ir(OH)2 (X = OH, hydroxo)", "note": "The quartet of Ir(OH)2 lies too close to its doublet to be sure of its spin. In ωB97M-V, Ir(OH)2 is a mixture of spins (⟨S²⟩ is 0.94, against 0.75 for a pure doublet), and no energy is corrected for that.", "ωB97M-V": 8.63, "PBE0-D3(BJ)": 8.61, "r²SCAN-D4": 8.57, "B2GP-PLYP-D3(BJ)": 8.34, "CCSD(T)": 8.46}, {"member": "Ir(OMe)2 (X = OMe, methoxo)", "note": "The quartet of Ir(OMe)2 lies too close to its doublet to be sure of its spin.", "ωB97M-V": 7.47, "PBE0-D3(BJ)": 7.36, "r²SCAN-D4": 7.24, "B2GP-PLYP-D3(BJ)": 7.13, "CCSD(T)": 7.28}, {"member": "Ir(O2CH)2 (X = O2CH, formato)", "ωB97M-V": 8.72, "PBE0-D3(BJ)": 8.56, "r²SCAN-D4": 8.48, "B2GP-PLYP-D3(BJ)": 8.75, "CCSD(T)": 8.77}, {"member": "Ir(OAc)2 (X = OAc, acetato)", "ωB97M-V": 7.98, "PBE0-D3(BJ)": 7.85, "r²SCAN-D4": 7.72, "B2GP-PLYP-D3(BJ)": 8.0}, {"member": "Ir(acac)2 (X = acac, acetylacetonato)", "note": "In PBE0-D3(BJ) and r²SCAN-D4, Ir(acac)2⁺ slid away from the electronic state that it started in.", "ωB97M-V": 6.85, "PBE0-D3(BJ)": 6.74, "r²SCAN-D4": 6.55, "B2GP-PLYP-D3(BJ)": 6.95}, {"member": "Ir(Me-amd)2 (X = Me-amd, N,N'-dimethylacetamidinato)", "note": "The triplet of Ir(Me-amd)2⁺ lies too close to its singlet to be sure of its spin.", "ωB97M-V": 5.96, "PBE0-D3(BJ)": 5.78, "r²SCAN-D4": 5.64, "B2GP-PLYP-D3(BJ)": 5.64}, {"member": "Ir(dmae)2 (X = dmae, 2-dimethylaminoethoxo)", "ωB97M-V": 5.77, "PBE0-D3(BJ)": 5.64, "r²SCAN-D4": 5.53, "B2GP-PLYP-D3(BJ)": 5.57}], "agreement": {"margin": 0.05, "all methods": {"on_each_member's_sign": {"agree": 19, "disagree": 0}, "on_each_pair's_order": {"agree": 162, "disagree": 3, "too_close_to_tell": 6}}, "PBE0-D3(BJ) against ωB97M-V": {"on_each_member's_sign": {"agree": 19, "disagree": 0}, "on_each_pair's_order": {"agree": 165, "disagree": 0, "too_close_to_tell": 6}, "mean_difference": -0.126, "mean_absolute_difference_as_percent_of_the_mean_size": 1.7, "mean_absolute_difference_in_changes_between_members_as_percent_of_their_mean_size": 4.6}, "r²SCAN-D4 against ωB97M-V": {"on_each_member's_sign": {"agree": 19, "disagree": 0}, "on_each_pair's_order": {"agree": 165, "disagree": 3, "too_close_to_tell": 3}, "mean_difference": -0.178, "mean_absolute_difference_as_percent_of_the_mean_size": 2.8, "mean_absolute_difference_in_changes_between_members_as_percent_of_their_mean_size": 8.8}, "B2GP-PLYP-D3(BJ) against ωB97M-V": {"on_each_member's_sign": {"agree": 19, "disagree": 0}, "on_each_pair's_order": {"agree": 165, "disagree": 0, "too_close_to_tell": 6}, "mean_difference": -0.125, "mean_absolute_difference_as_percent_of_the_mean_size": 2.0, "mean_absolute_difference_in_changes_between_members_as_percent_of_their_mean_size": 7.2}, "CCSD(T) against ωB97M-V": {"on_each_member's_sign": {"agree": 12, "disagree": 0}, "on_each_pair's_order": {"agree": 65, "disagree": 0, "too_close_to_tell": 1}, "mean_difference": -0.0567, "mean_absolute_difference_as_percent_of_the_mean_size": 1.2, "mean_absolute_difference_in_changes_between_members_as_percent_of_their_mean_size": 9.0}}}, {"quantity": "the adiabatic electron affinity, in eV", "methods_and_checks": ["Single points in PySCF, in a triple-zeta basis with diffuse functions (quadruple zeta for CCSD(T)), on ωB97X-D3(BJ) structures, with a shared spin–orbit shift and, unless the value is vertical, zero-point energy. A member may never have been made. Each ion has the lowest form that any start reached. Other isomers weren't searched for, and may lie lower. The check that follows covers only the members that are marked as within it. On 36 measured adiabatic electron affinities of transition metals' compounds (mostly oxides and carbonyls, with only two halides), ωB97M-V is off by a mean of 0.20 eV (9.8%), which passes the limit of 12% that was set beforehand, as do its trends."], "members": [{"member": "IrCp2 (X = Cp)", "ωB97M-V": 0.38, "PBE0-D3(BJ)": 0.43, "r²SCAN-D4": 0.51, "B2GP-PLYP-D3(BJ)": 0.58}, {"member": "Ir(MeCp)2 (X = MeCp, methylcyclopentadienyl)", "ωB97M-V": 0.33, "PBE0-D3(BJ)": 0.37, "r²SCAN-D4": 0.45, "B2GP-PLYP-D3(BJ)": 0.52}, {"member": "Ir(EtCp)2 (X = EtCp, ethylcyclopentadienyl)", "ωB97M-V": 0.46, "PBE0-D3(BJ)": 0.51, "r²SCAN-D4": 0.58, "B2GP-PLYP-D3(BJ)": 0.66}, {"member": "Ir(allyl)2 (X = allyl, allyl)", "ωB97M-V": 1.29, "PBE0-D3(BJ)": 1.29, "r²SCAN-D4": 1.27, "B2GP-PLYP-D3(BJ)": 1.54, "CCSD(T)": 1.48}, {"member": "IrH2 (X = H)", "note": "The methods disagree on the spin of IrH2⁻: the triplet is lower in ωB97M-V, by up to 0.03 eV. The relaxed IrH2⁻ is taken as the singlet in every method.", "ωB97M-V": 0.74, "PBE0-D3(BJ)": 0.82, "r²SCAN-D4": 0.91, "B2GP-PLYP-D3(BJ)": 1.02, "CCSD(T)": 1.07}, {"member": "IrMe2 (X = Me)", "note": "The triplet of IrMe2⁻ lies too close to its singlet to be sure of its spin.", "ωB97M-V": 0.86, "PBE0-D3(BJ)": 0.92, "r²SCAN-D4": 1.0, "B2GP-PLYP-D3(BJ)": 1.13, "CCSD(T)": 1.18}, {"member": "IrF2 (X = F)", "note": "In r²SCAN-D4 the adiabatic affinity is above the vertical detachment energy, by up to 0.21 eV in electronic energy, which a method's own lowest structures and states couldn't give. These are single points on ωB97X-D3(BJ)'s, so at least one of the two values is poor there.", "ωB97M-V": 2.5, "PBE0-D3(BJ)": 2.55, "r²SCAN-D4": 2.8, "B2GP-PLYP-D3(BJ)": 2.72, "CCSD(T)": 2.78}, {"member": "IrCl2 (X = Cl)", "ωB97M-V": 3.04, "PBE0-D3(BJ)": 2.94, "r²SCAN-D4": 2.88, "B2GP-PLYP-D3(BJ)": 3.06, "CCSD(T)": 3.06}, {"member": "IrBr2 (X = Br)", "ωB97M-V": 3.18, "PBE0-D3(BJ)": 3.03, "r²SCAN-D4": 2.96, "B2GP-PLYP-D3(BJ)": 3.16, "CCSD(T)": 3.17}, {"member": "IrI2 (X = I)", "ωB97M-V": 3.38, "PBE0-D3(BJ)": 3.16, "r²SCAN-D4": 3.05, "B2GP-PLYP-D3(BJ)": 3.26, "CCSD(T)": 3.26}, {"member": "Ir(NH2)2 (X = NH2, amido)", "note": "In B2GP-PLYP-D3(BJ) the vertical affinity is above the adiabatic one, by up to 0.14 eV in electronic energy, which a method's own lowest structures and states couldn't give. These are single points on ωB97X-D3(BJ)'s, so at least one of the two values is poor there. In the reference determinant of CCSD(T), Ir(NH2)2⁻ is a mixture of spins (⟨S²⟩ is 0.29, against 0.00 for a pure singlet), which makes CCSD(T) and B2GP-PLYP-D3(BJ) less sure.", "ωB97M-V": 1.08, "PBE0-D3(BJ)": 1.07, "r²SCAN-D4": 1.04, "B2GP-PLYP-D3(BJ)": 1.13, "CCSD(T)": 1.28}, {"member": "Ir(NMe2)2 (X = NMe2, dimethylamido)", "ωB97M-V": 1.04, "PBE0-D3(BJ)": 1.0, "r²SCAN-D4": 0.96, "B2GP-PLYP-D3(BJ)": 1.12, "CCSD(T)": 1.22}, {"member": "Ir(OH)2 (X = OH, hydroxo)", "note": "The quartet of Ir(OH)2 lies too close to its doublet to be sure of its spin. In ωB97M-V, Ir(OH)2 is a mixture of spins (⟨S²⟩ is 0.94, against 0.75 for a pure doublet), and no energy is corrected for that.", "ωB97M-V": 1.88, "PBE0-D3(BJ)": 1.84, "r²SCAN-D4": 1.74, "B2GP-PLYP-D3(BJ)": 1.99, "CCSD(T)": 2.0}, {"member": "Ir(OMe)2 (X = OMe, methoxo)", "note": "The quartet of Ir(OMe)2 lies too close to its doublet to be sure of its spin.", "ωB97M-V": 1.77, "PBE0-D3(BJ)": 1.66, "r²SCAN-D4": 1.57, "B2GP-PLYP-D3(BJ)": 1.62, "CCSD(T)": 1.71}, {"member": "Ir(O2CH)2 (X = O2CH, formato)", "note": "The triplet of Ir(O2CH)2⁻ lies too close to its singlet to be sure of its spin.", "ωB97M-V": 1.46, "PBE0-D3(BJ)": 1.42, "r²SCAN-D4": 1.42, "B2GP-PLYP-D3(BJ)": 1.59, "CCSD(T)": 1.62}, {"member": "Ir(OAc)2 (X = OAc, acetato)", "ωB97M-V": 1.16, "PBE0-D3(BJ)": 1.11, "r²SCAN-D4": 1.11, "B2GP-PLYP-D3(BJ)": 1.29}, {"member": "Ir(acac)2 (X = acac, acetylacetonato)", "ωB97M-V": 0.97, "PBE0-D3(BJ)": 1.05, "r²SCAN-D4": 1.12, "B2GP-PLYP-D3(BJ)": 1.3}, {"member": "Ir(Me-amd)2 (X = Me-amd, N,N'-dimethylacetamidinato)", "note": "Ir(Me-amd)2⁻ holds its electron so weakly that more diffuse functions might bind it markedly more.", "ωB97M-V": 0.03, "PBE0-D3(BJ)": 0.05, "r²SCAN-D4": 0.06, "B2GP-PLYP-D3(BJ)": 0.26}, {"member": "Ir(dmae)2 (X = dmae, 2-dimethylaminoethoxo)", "note": "In ωB97M-V the anion lies above the neutral and a free electron, so it's at best metastable. Ir(dmae)2⁻ holds its electron so weakly that more diffuse functions might bind it markedly more.", "ωB97M-V": -0.13, "PBE0-D3(BJ)": -0.16, "r²SCAN-D4": -0.13, "B2GP-PLYP-D3(BJ)": -0.01}], "agreement": {"margin": 0.05, "all methods": {"on_each_member's_sign": {"agree": 17, "disagree": 0, "too_close_to_tell": 2}, "on_each_pair's_order": {"agree": 160, "disagree": 2, "too_close_to_tell": 9}}, "PBE0-D3(BJ) against ωB97M-V": {"on_each_member's_sign": {"agree": 18, "disagree": 0, "too_close_to_tell": 1}, "on_each_pair's_order": {"agree": 166, "disagree": 0, "too_close_to_tell": 5}, "mean_difference": -0.0189, "mean_absolute_difference_as_percent_of_the_mean_size": 4.8, "mean_absolute_difference_in_changes_between_members_as_percent_of_their_mean_size": 7.7}, "r²SCAN-D4 against ωB97M-V": {"on_each_member's_sign": {"agree": 18, "disagree": 0, "too_close_to_tell": 1}, "on_each_pair's_order": {"agree": 163, "disagree": 2, "too_close_to_tell": 6}, "mean_difference": -0.00632, "mean_absolute_difference_as_percent_of_the_mean_size": 9.5, "mean_absolute_difference_in_changes_between_members_as_percent_of_their_mean_size": 15.5}, "B2GP-PLYP-D3(BJ) against ωB97M-V": {"on_each_member's_sign": {"agree": 17, "disagree": 0, "too_close_to_tell": 2}, "on_each_pair's_order": {"agree": 162, "disagree": 2, "too_close_to_tell": 7}, "mean_difference": 0.133, "mean_absolute_difference_as_percent_of_the_mean_size": 12.1, "mean_absolute_difference_in_changes_between_members_as_percent_of_their_mean_size": 12.6}, "CCSD(T) against ωB97M-V": {"on_each_member's_sign": {"agree": 12, "disagree": 0}, "on_each_pair's_order": {"agree": 64, "disagree": 0, "too_close_to_tell": 2}, "mean_difference": 0.134, "mean_absolute_difference_as_percent_of_the_mean_size": 9.0, "mean_absolute_difference_in_changes_between_members_as_percent_of_their_mean_size": 15.8}}}, {"quantity": "the peak of the total cross section for ionisation by electrons, in Å²", "methods_and_checks": ["The binary-encounter-Bethe (BEB) model, on PySCF's Hartree–Fock orbitals with its threshold moved to DFT's ionisation energy, or on G₀W₀'s levels from ωB97X-D3(BJ). Both have core potentials beyond Ne. On 1 measured peak cross section of a transition metal's compound, BEB on Hartree–Fock's levels is off by 0.30 Å² (2.0%), but that is too few to judge."], "members": [{"member": "IrCp2 (X = Cp)", "BEB on Hartree–Fock's levels": 28.9, "BEB on G₀W₀'s levels": 34.4}, {"member": "Ir(MeCp)2 (X = MeCp, methylcyclopentadienyl)", "BEB on Hartree–Fock's levels": 34.1, "BEB on G₀W₀'s levels": 40.5}, {"member": "Ir(EtCp)2 (X = EtCp, ethylcyclopentadienyl)", "BEB on Hartree–Fock's levels": 39.1, "BEB on G₀W₀'s levels": 46.4}, {"member": "Ir(allyl)2 (X = allyl, allyl)", "BEB on Hartree–Fock's levels": 21.0, "BEB on G₀W₀'s levels": 24.9}, {"member": "IrH2 (X = H)", "BEB on Hartree–Fock's levels": 7.87, "BEB on G₀W₀'s levels": 8.93}, {"member": "IrMe2 (X = Me)", "BEB on Hartree–Fock's levels": 13.1, "BEB on G₀W₀'s levels": 15.0}, {"member": "IrF2 (X = F)", "BEB on Hartree–Fock's levels": 6.85, "BEB on G₀W₀'s levels": 8.43}, {"member": "IrCl2 (X = Cl)", "BEB on Hartree–Fock's levels": 10.7, "BEB on G₀W₀'s levels": 12.7}, {"member": "IrBr2 (X = Br)", "BEB on Hartree–Fock's levels": 12.4, "BEB on G₀W₀'s levels": 14.5}, {"member": "IrI2 (X = I)", "BEB on Hartree–Fock's levels": 14.9, "BEB on G₀W₀'s levels": 17.3}, {"member": "Ir(NH2)2 (X = NH2, amido)", "BEB on Hartree–Fock's levels": 11.3, "BEB on G₀W₀'s levels": 13.6}, {"member": "Ir(NMe2)2 (X = NMe2, dimethylamido)", "BEB on Hartree–Fock's levels": 21.9, "BEB on G₀W₀'s levels": 26.1}, {"member": "Ir(OH)2 (X = OH, hydroxo)", "note": "The quartet of Ir(OH)2 lies too close to its doublet to be sure of its spin. In ωB97M-V, Ir(OH)2 is a mixture of spins (⟨S²⟩ is 0.94, against 0.75 for a pure doublet), and no energy is corrected for that.", "BEB on Hartree–Fock's levels": 8.9, "BEB on G₀W₀'s levels": 11.0}, {"member": "Ir(OMe)2 (X = OMe, methoxo)", "note": "The quartet of Ir(OMe)2 lies too close to its doublet to be sure of its spin.", "BEB on Hartree–Fock's levels": 13.9, "BEB on G₀W₀'s levels": 17.2}, {"member": "Ir(O2CH)2 (X = O2CH, formato)", "BEB on Hartree–Fock's levels": 13.8, "BEB on G₀W₀'s levels": 16.9}, {"member": "Ir(OAc)2 (X = OAc, acetato)", "BEB on Hartree–Fock's levels": 18.8, "BEB on G₀W₀'s levels": 22.9}, {"member": "Ir(acac)2 (X = acac, acetylacetonato)", "BEB on Hartree–Fock's levels": 33.6, "BEB on G₀W₀'s levels": 40.8}, {"member": "Ir(Me-amd)2 (X = Me-amd, N,N'-dimethylacetamidinato)", "BEB on Hartree–Fock's levels": 35.6, "BEB on G₀W₀'s levels": 43.4}, {"member": "Ir(dmae)2 (X = dmae, 2-dimethylaminoethoxo)", "BEB on Hartree–Fock's levels": 34.9, "BEB on G₀W₀'s levels": 42.8}], "agreement": {"BEB on G₀W₀'s levels against BEB on Hartree–Fock's levels": {"on_each_member's_sign": {"agree": 19, "disagree": 0}, "on_each_pair's_order": {"agree": 170, "disagree": 1}, "mean_difference": 4.01, "mean_absolute_difference_as_percent_of_the_mean_size": 20.0, "mean_absolute_difference_in_changes_between_members_as_percent_of_their_mean_size": 21.3}}}, {"quantity": "the mean static electronic polarisability, in Å³", "methods_and_checks": ["ωB97M-V without its VV10 term, in PySCF, with all electrons in x2c-TZVPPall and diffuse functions. The polarisability is the electronic part alone, from the dipole in small static fields. The check that follows covers only the members that are marked as within it. On 16 measured polarisabilities (of hydrides, halides, three metallocenes and OsO4), ωB97M-V is off by a mean of 0.31 Å³ (3.6%), which passes the limit of 6% that was set beforehand, as do its trends."], "members": [{"member": "IrCp2 (X = Cp)", "ωB97M-V": 21.4}, {"member": "Ir(MeCp)2 (X = MeCp, methylcyclopentadienyl)", "ωB97M-V": 25.1}, {"member": "Ir(EtCp)2 (X = EtCp, ethylcyclopentadienyl)", "ωB97M-V": 28.3}, {"member": "Ir(allyl)2 (X = allyl, allyl)", "ωB97M-V": 16.2}, {"member": "IrH2 (X = H)", "ωB97M-V": 5.78}, {"member": "IrMe2 (X = Me)", "ωB97M-V": 11.2}, {"member": "IrF2 (X = F)", "ωB97M-V": 4.98}, {"member": "IrCl2 (X = Cl)", "ωB97M-V": 10.2}, {"member": "IrBr2 (X = Br)", "ωB97M-V": 13.0}, {"member": "IrI2 (X = I)", "ωB97M-V": 18.3}, {"member": "Ir(NH2)2 (X = NH2, amido)", "ωB97M-V": 9.59}, {"member": "Ir(NMe2)2 (X = NMe2, dimethylamido)", "ωB97M-V": 19.1}, {"member": "Ir(OH)2 (X = OH, hydroxo)", "note": "The quartet of Ir(OH)2 lies too close to its doublet to be sure of its spin. In ωB97M-V, Ir(OH)2 is a mixture of spins (⟨S²⟩ is 0.94, against 0.75 for a pure doublet), and no energy is corrected for that.", "ωB97M-V": 7.26}, {"member": "Ir(OMe)2 (X = OMe, methoxo)", "note": "The quartet of Ir(OMe)2 lies too close to its doublet to be sure of its spin.", "ωB97M-V": 12.1}, {"member": "Ir(O2CH)2 (X = O2CH, formato)", "ωB97M-V": 10.3}, {"member": "Ir(OAc)2 (X = OAc, acetato)", "ωB97M-V": 14.6}, {"member": "Ir(acac)2 (X = acac, acetylacetonato)", "ωB97M-V": 27.9}, {"member": "Ir(Me-amd)2 (X = Me-amd, N,N'-dimethylacetamidinato)", "ωB97M-V": 26.8}, {"member": "Ir(dmae)2 (X = dmae, 2-dimethylaminoethoxo)", "ωB97M-V": 23.8}]}]}